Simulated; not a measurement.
{"formula": "Hf5Ti", "space_group": "Imm2", "property": "plasma frequency and Fermi velocity", "method": {"name": "r²SCAN", "program": "The DFT code and BoltzTraP2 26.3.1", "known_error": "In our tests on 28 metals, its plasma frequencies missed the measured ones by 13% in the median and were mostly too high, most of all in the magnets Fe and FeSn, at 1.7 and 2.6 times the measured."}, "notes": ["BoltzTraP2 interpolated the bands from 1794 irreducible k-points. The sums over the Fermi surface are at 300 K, without spin–orbit coupling. The plasma frequency is Drude's, unscreened. All electrons are taken to have one mean free path λ, which isn't calculated. Correlations that make electrons heavier are left out.", "These are the figures of the magnetic order that is given, and can change much with that order."], "caution": "The crystal's structure or ground state is in some doubt; see the notes after the results.", "values": {"plasma_frequency_eV": 3.03, "rms_fermi_velocity_1e5_m_per_s": 3.29, "resistivity_times_mean_free_path_1e-16_ohm_m2": 18.9, "lowest_plasma_frequency_eV": 2.95, "highest_plasma_frequency_eV": 3.07, "resistivity_times_mean_free_path_along_best_axis_1e-16_ohm_m2": 18.1, "resistivity_times_mean_free_path_along_worst_axis_1e-16_ohm_m2": 20.3, "spin_polarisation_of_current_percent": -4}, "structure": {"cell": {"a": 4.915, "b": 6.121, "c": 8.498}, "sites": [["Hf", "2a", 0, 0, 0], ["Hf", "2a", 0, 0, 0.3382], ["Hf", "2b", 0, 0.5, 0.0129], ["Hf", "4d", 0, 0.2508, 0.6717], ["Ti", "2b", 0, 0.5, 0.3409]], "relaxed_in": "r²SCAN", "starting_structure": "a calculated one from the Alexandria database"}, "ground_state": {"method": "r²SCAN", "program": "dft", "energy_above_hull_meV_per_atom": 33, "magnetic_order": "ferromagnetic", "kind_of_order_is_decided_in_this_method": false}, "notes_on_the_results": {"notes": ["The plasma frequency is 3.07 eV along c, 3.05 along a and 2.95 along b, with a root mean square of 3.03.", "The resistivity times λ is 18.1 × 10⁻¹⁶ Ω m² along c, 18.4 along a and 20.3 along b, with a harmonic mean of 18.9.", "The mean plasma frequency is 2.10 eV for the majority spin and 2.18 eV for the minority spin, which add in squares. In these sums the two spins have 0.33 and 0.36 states per eV and atom, with root-mean-square velocities of 3.29 and 3.29 × 10⁵ m/s. With one relaxation time, the current's spin polarisation is 4%, in favour of the minority spin.", "The remaining notes are on the crystal's structure and ground state.", "Another structure of this formula, one from OQMD in space group P-62m, lies 8 meV per atom below the crystal.", "The magnetic order is undecided, since the lowest states are too close to rank with confidence. DFT often gives a metal weak moments that the real one lacks, so this one's may not be real."]}, "run_times": {"this_property": ["r²SCAN single point with band energies, 8 runs (6 atoms, 640 k-points, spin-polarised): from 24 s (bands at 250 k-points) to 2.2 min (bands at 897 k-points) on 16 vCPUs, summing to 7.4 min.", "BoltzTraP2, band interpolation and Boltzmann transport, 4 runs (6 atoms, 13 bands): from 5 s (250 irreducible k-points) to 19 s (1,794 irreducible k-points) on 4 vCPUs (AMD EPYC), summing to 37 s.", "Together these used 2.0 vCPU-hours."]}}